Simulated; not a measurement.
{"formula": "AlCrW2O8", "space_group": "P2/c", "property": "lattice thermal conductivity", "of": {"temperature_K": 300}, "method": {"name": "the phonons' Boltzmann equation with three-phonon, four-phonon and isotope scattering but none by spins, and wave-like tunnelling between branches, on forces from r²SCAN+U", "program": "The DFT code, phono3py 4.13 and FourPhonon 1.3, with our own scripts for the force constants", "known_error": "In our test of r²SCAN near 300 K on 44 crystals that are bonded in three dimensions, it lay typically 13% above single crystals' measured values and 50% above polycrystals', and one in ten was off by a factor of 2. None of those was a metal or a magnet, or held hydrogen."}, "notes": ["Cr and W are ordered here on sites with like surroundings, over which a real sample may mix them at random. The conductivity is the ordered model's. Scattering by disorder is left out, so the disordered alloy's may be several times lower, above all where it mixes unlike masses.", "The conductivity is a mean over directions, for the perfect lattice as it is at 0 K, whether or not that survives to this temperature.", "The force constants were fitted to the forces in 36 randomly displaced supercells, with Born charges found by perturbation theory with PBEsol+U, on the crystal as relaxed in that, with a U of 2.8 eV on Cr and 6.2 eV on W.", "The strongest bonds set the cubic forces' share, which says little of a loosely held atom.", "The carriers' medians are weighted by the heat that each mode carries, and that of the free path needn't be the product of the other two. These medians follow whichever modes still carry the heat, so more scattering can raise them.", "Branches are counted from the lowest at each wavevector.", "The phonons' mesh has 315 wavevectors, and a listed mode's share of the heat is that of all its equivalent wavevectors together. The modes nearest Γ also stand for the longer waves that the mesh misses, so their shares, and those of the lowest frequencies, depend on the mesh.", "Tunnelling between branches is in the conductivity, and is left out of the shares of the heat and of the medians.", "The heat capacity and the diffusivity too are the vibrations' alone.", "Wavevectors q are in the reciprocal axes of the conventional cell.", "The values leave out spin–orbit coupling.", "The remaining notes are on the crystal's structure and ground state.", "The gap in r²SCAN+U may be too narrow, but a U on Mo or W can also open a gap in a crystal that is really a metal.", "The magnetic orders were compared without spin–orbit coupling, which is strong on W, and can change which is lowest.", "r²SCAN+U can choose the wrong magnetic order, or give one to a crystal that really has none."], "caution": "The crystal's structure or ground state is in some doubt; see the notes after the results.", "structure": {"cell": {"a": 4.989, "b": 5.464, "c": 10.265, "beta": 118.2}, "sites": [["Al", "2e", 0, 0.15, 0.25], ["Cr", "2f", 0.5, 0.8594, 0.25], ["W", "4g", 0.2602, 0.338, 0.0032], ["O", "4g", 0.2025, 0.384, 0.6101], ["O", "4g", 0.2095, 0.1169, 0.138], ["O", "4g", 0.2688, 0.1227, 0.8643], ["O", "4g", 0.2951, 0.3716, 0.3778]], "relaxed_in": "r²SCAN+U (U = 1 eV on Cr and 3 eV on W)", "starting_structure": "a calculated one from the Materials Project"}, "values": {"conductivity_W_per_m_K": 9.7, "conductivity_by_axis_W_per_m_K": {"a": 11, "b": 9.1, "c": 9.8}, "principal_conductivities_W_per_m_K": [8.9, 9.1, 11], "isotopically_pure_conductivity_W_per_m_K": 9.8, "conductivity_in_100_nm_grains_W_per_m_K": 5.9, "conductivity_by_axis_within_one_100_nm_grain_W_per_m_K": {"a": 6.9, "b": 5.5, "c": 5.8}, "frequency_below_which_heat_is_carried_in_100_nm_grains_cm-1": {"50%": 91, "90%": 297}, "percent_of_heat_by_the_lowest_three_branches_in_100_nm_grains": 57, "lattice_thermal_diffusivity_mm2_per_s": 3.4, "isochoric_heat_capacity_MJ_per_m3_K": 2.87, "heat_carriers": {"median_free_path_nm": 61, "median_speed_km_per_s": 3.2, "median_lifetime_ps": 17, "percent_of_heat_capacity_that_carries_half_the_heat": 0.75}, "frequency_below_which_heat_is_carried_cm-1": {"50%": 74, "90%": 230}, "percent_of_heat_by_frequency_cm-1": {"0 to 50": 26, "50 to 100": 46, "100 to 150": 14, "150 to 200": 3, "200 to 250": 2, "250 to 300": 3, "300 to 350": 2, "over 350": 3}, "percent_of_heat_by_branch": {"1": 23, "2": 22, "3": 26, "4": 5, "5": 3, "6": 2, "7 to 72": 19}, "modes_that_carry_the_most_heat": [{"branch": 3, "at": "q = (0, 0, 1/5)", "equivalent_wavevectors": 2, "frequency_cm-1": 47, "speed_km_per_s": 6.3, "lifetime_ps": 70, "percent_of_heat": 5.1}, {"branch": 3, "at": "q = (0, 1/7, 0)", "equivalent_wavevectors": 2, "frequency_cm-1": 58, "speed_km_per_s": 6.4, "lifetime_ps": 36, "percent_of_heat": 3.6}, {"branch": 3, "at": "q = (1/9, 0, 0)", "equivalent_wavevectors": 2, "frequency_cm-1": 58, "speed_km_per_s": 6.4, "lifetime_ps": 36, "percent_of_heat": 2.9}, {"branch": 2, "at": "q = (1/9, 1/7, 0)", "equivalent_wavevectors": 4, "frequency_cm-1": 48, "speed_km_per_s": 3.7, "lifetime_ps": 54, "percent_of_heat": 2.7}, {"branch": 1, "at": "q = (0, 1/7, 1/5)", "equivalent_wavevectors": 4, "frequency_cm-1": 37, "speed_km_per_s": 3.2, "lifetime_ps": 67, "percent_of_heat": 2.5}, {"branch": 2, "at": "q = (1/9, 0, −1/5)", "equivalent_wavevectors": 2, "frequency_cm-1": 31, "speed_km_per_s": 3.8, "lifetime_ps": 86, "percent_of_heat": 2.5}, {"branch": 3, "at": "q = (1/9, 1/7, −1/5)", "equivalent_wavevectors": 4, "frequency_cm-1": 81, "speed_km_per_s": 6.0, "lifetime_ps": 18, "percent_of_heat": 2.4}, {"branch": 3, "at": "q = (0, 1/7, 1/5)", "equivalent_wavevectors": 4, "frequency_cm-1": 76, "speed_km_per_s": 5.8, "lifetime_ps": 16, "percent_of_heat": 2.0}], "heat_capacity_weighted_anharmonic_linewidth_percent_of_frequency": 1.2, "cubic_forces_at_classical_thermal_displacements_percent_of_harmonic": 14, "four_phonon_percent_of_heat_carrying_phonons_scattering": 3, "tunnelling_percent_of_conductivity": 4}, "ground_state": {"method": "r²SCAN+U", "program": "dft", "energy_above_hull_meV_per_atom": 48, "magnetic_order": "antiferromagnetic"}, "notes_on_the_results": {"notes": ["The direction of the lowest principal value lies 12° from the normal to a and b.", "The forces are those of the antiferromagnetic state that was calculated, at 0 K. Its spins or orbitals then have less symmetry than the crystal, so the fit averages the force constants over their domains, and misses the harmonic forces by 2.1%. Heat that the spins carry is left out, and so is their scattering of phonons. That scattering would lower the lattice's part, above all where the spins are disordered. In our test at 300 K, MnF₂, MnO and MnTe, and NiO and Fe₂O₃ with a U, came out at 0.7 to 1.4 times their measured conductivities, but Cr₂O₃ at 3.4 times.", "The conductivity would be 3% higher without four-phonon scattering, and 1% lower in the relaxation-time approximation.", "Our own correction for the longest sound waves, which phono3py's mesh samples poorly, gives 15% of the conductivity.", "The grains' walls are taken to scatter every phonon. The conductivity in grains includes 0.41 W/(m K) of tunnelling, which was calculated again with the walls' scattering added to the modes' widths. The values by axis within one grain include tunnelling.", "Tunnelling isn't calculated again for the mean values without four-phonon scattering and with one isotope of each element, but is held at 0.41 W/(m K).", "By the fitted force constants, the lowest optical mode at Γ is 111 cm⁻¹, moving the atoms mostly along a, with 91% of its kinetic energy on W; and the lowest mode of the waves that double the cell, at q = (0, 0, 1/2), is 63 cm⁻¹, with 70% of its kinetic energy on W and 19% on O. A mode can be low because its atoms are heavy, so these shares needn't show which atom is held most loosely.", "A separate calculation of its harmonic spectrum, by frozen waves, found no imaginary mode at its own wavevectors.", "The remaining notes are on the crystal's structure and ground state.", "A U works against bonds between atoms of Mo or W, and favours moments in their place. In this crystal, atoms of Mo or W have moments, and their polyhedra share edges or faces. Not all such neighbours really bond. But if these do, their moments, their couplings and the gap may be false, and a form with shorter bonds may be more stable. An oxide may also seem much more stable than it is: of 36 with such moments, the U lowered the energy above the hull in 28, and by over 100 meV per atom in 11."]}, "run_times": {"this_property": ["Drawing of randomly displaced supercells: 4 s on 4 vCPUs (Intel Xeon).", "r²SCAN+U single point, 40 runs (spin-polarised): from 50 s (144 atoms, 4 k-points) to 14 min (240 atoms, 2×2×2 k-mesh) on 16 vCPUs, summing to 2.4 h.", "PBEsol+U single point, 3 runs (48 atoms, spin-polarised): from 21 s (3×3×3 k-mesh) to 47 s (80 k-points) on 16 vCPUs, summing to 1.9 min.", "PBEsol+U search for the lowest filling of the orbitals (48 atoms, 6 k-points, spin-polarised, light settings): 4.6 min on 4 vCPUs (Intel Xeon).", "PBEsol+U relaxation (48 atoms, 3×3×3 k-mesh, spin-polarised, 7 steps): 43 s on 16 vCPUs (AMD EPYC).", "PBEsol+U single point with band energies, 2 runs (48 atoms, 80 k-points, spin-polarised): 87 s (bands at 30 k-points) and 4.6 min (bands at 88 k-points) on 16 vCPUs.", "PBEsol+U DFPT permittivity and Born charges with their ground state (48 atoms, 36 k-points, further k-points of its own for the field's response, spin-polarised): 3.4 min on 16 vCPUs (AMD EPYC).", "phono3py and FourPhonon, phonon Boltzmann transport with three-phonon scattering and randomly sampled four-phonon processes, after a fit of force constants to given forces (24 atoms, 315 three-phonon q-points): 8.4 min on 16 vCPUs (AMD EPYC).", "Together these used 44 vCPU-hours."]}}